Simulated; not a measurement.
{"formula": "Na3Mn2NpSe6", "space_group": "C2/m", "property": "altermagnetism and spin splitting", "method": {"name": "r²SCAN", "program": "dft", "known_error": "Its classing of a given order agreed with a second analysis for all 137 antiferromagnets in our tests, so it is as sure as the calculated order and structure."}, "notes": ["These values belong to the calculated collinear order, which may well not be the real one, and another order would have others.", "The values leave out spin–orbit coupling.", "The remaining notes are on the crystal's structure and ground state.", "A partly filled 5f shell has several states in r²SCAN, and a calculation can end in one that is up to 0.1 eV per atom above the lowest, with another gap and another ranking of the magnetic orders.", "The moments on neptunium are the spins alone, without the orbital moment, which opposes the spin and is usually as large or larger. The real moments on neptunium, and their order, may be quite different, or they may vanish.", "r²SCAN puts the filled 5f levels of neptunium too high and the empty ones too low, which can close a gap.", "Without a U, r²SCAN can turn an insulating sulfide or selenide with moments into a metal, as r²SCAN did GaV₄S₈ in our tests, though most such metals had no gap in HSE06 either.", "r²SCAN can give a metal moments that are too large, or that the real one lacks, and can choose the wrong order."], "values": {"is_altermagnet": false, "largest_spin_moment_within_a_sphere_μB": 4.22}, "structure": {"cell": {"a": 6.932, "b": 11.631, "c": 7.339, "beta": 108.73}, "sites": [["Na", "2a", 0, 0, 0], ["Na", "4g", 0, 0.3377, 0], ["Mn", "4h", 0, 0.1693, 0.5], ["Np", "2d", 0, 0.5, 0.5], ["Se", "4i", 0.2185, 0, 0.7121], ["Se", "8j", 0.2395, 0.3244, 0.723]], "relaxed_in": "r²SCAN", "starting_structure": "a calculated one from the Alexandria database"}, "ground_state": {"method": "r²SCAN", "program": "dft", "energy_above_hull_meV_per_atom": 6, "magnetic_order": "antiferromagnetic"}, "notes_on_the_results": {"notes": ["In the calculated order, spins are parallel out to 6.93 Å, and opposed in all of the Mn–Mn pairs at 7.28 Å and in all of the Mn–Np pairs at 7.31 Å. The real crystal's pattern can be another.", "It isn't an altermagnet, since a translation takes one spin's atoms to the other's, which makes the two spins' bands the same at every k-point. None of the orders that were searched is one."]}}